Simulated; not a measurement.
{"series": "Films of SrNi3Ge2 (space group P6_3/mmc) with diffuse faces", "what_changes": "the face and the current's direction", "about": "These values are gathered from the members' own records, and the series may have further members that aren't given here. A pair of members is compared in the methods that have both. The methods disagree on it if two put it in opposite orders, each by more than any stated margin, and it's otherwise too close to tell if one is within that margin. Signs are counted likewise. A percentage is null where the mean size is within the margin. Agreement between methods doesn't show that they're right.", "quantities": [{"quantity": "the resistivity at 10 nm and 295 K, in µΩ cm", "methods_and_checks": ["Plane-wave PAW DFT, on perfect crystals, each at its functional's own 0 K lattice. Each film or square line is a flawless single crystal at 295 K, with the bulk's bands, and with walls that are assumed to scatter every electron diffusely. Grain boundaries, liners, surface states and confinement are left out, so the narrowest widths only show that model's limit. It's solved in the relaxation-time approximation, in which each state takes the transport time of the nearest patch of the Fermi surface in the bulk's full Boltzmann solution for scattering by phonons. A mean is over 192 evenly spread orientations, as for long grains in series. This model passed its lab check on elemental metals' films. With diffuse faces the main method differed from 16 measured rises in resistivity of thin single-crystal films, of 6 elemental metals and nearly all from one laboratory, by 39% on average (12 too low), where our limit for passing is 50%, and gave about half of the one magnet's. It differed from 12 less certain values by a factor of 1.5 on average. An earlier study of this model missed a stricter limit on more films. Lines are unchecked. No compound has a firm check. The indices count a conventional cell whose a, b and c are 4.02, 4.02 and 14.25 Å."], "members": [{"member": "(0001), with the current along [11-20]", "r²SCAN": 9.41, "PBEsol": 10.7, "RPBE": 11.2, "r²SCAN with spin–orbit coupling": 9.48}, {"member": "(0001), with the current at right angles to [11-20]", "r²SCAN": 9.41, "PBEsol": 10.7, "RPBE": 11.2, "r²SCAN with spin–orbit coupling": 9.48}, {"member": "(10-10), with the current along [-12-10]", "r²SCAN": 14.1, "PBEsol": 15.2, "RPBE": 15.9, "r²SCAN with spin–orbit coupling": 14.3}, {"member": "(10-10), with the current at right angles to [-12-10]", "r²SCAN": 301.0, "PBEsol": 235.0, "RPBE": 265.0, "r²SCAN with spin–orbit coupling": 317.0}, {"member": "(11-20), with the current along [1-100]", "r²SCAN": 12.7, "PBEsol": 13.8, "RPBE": 14.4, "r²SCAN with spin–orbit coupling": 12.8}, {"member": "(11-20), with the current at right angles to [1-100]", "r²SCAN": 291.0, "PBEsol": 228.0, "RPBE": 258.0, "r²SCAN with spin–orbit coupling": 307.0}, {"member": "(10-11), with the current along [-12-10]", "r²SCAN": 14.0, "PBEsol": 15.0, "RPBE": 15.7, "r²SCAN with spin–orbit coupling": 14.1}, {"member": "(10-11), with the current at right angles to [-12-10]", "r²SCAN": 282.0, "PBEsol": 220.0, "RPBE": 248.0, "r²SCAN with spin–orbit coupling": 297.0}], "agreement": {"margin": 1.0, "all methods": {"on_each_member's_sign": {"agree": 8, "disagree": 0}, "on_each_pair's_order": {"agree": 26, "disagree": 0, "too_close_to_tell": 2}}, "PBEsol against r²SCAN": {"on_each_member's_sign": {"agree": 8, "disagree": 0}, "on_each_pair's_order": {"agree": 26, "disagree": 0, "too_close_to_tell": 2}, "mean_difference": -23.2, "mean_absolute_difference_as_percent_of_the_mean_size": 21.1, "mean_absolute_difference_in_changes_between_members_as_percent_of_their_mean_size": 23.1}, "RPBE against r²SCAN": {"on_each_member's_sign": {"agree": 8, "disagree": 0}, "on_each_pair's_order": {"agree": 26, "disagree": 0, "too_close_to_tell": 2}, "mean_difference": -11.8, "mean_absolute_difference_as_percent_of_the_mean_size": 12.0, "mean_absolute_difference_in_changes_between_members_as_percent_of_their_mean_size": 12.9}, "r²SCAN with spin–orbit coupling against r²SCAN": {"on_each_member's_sign": {"agree": 8, "disagree": 0}, "on_each_pair's_order": {"agree": 26, "disagree": 0, "too_close_to_tell": 2}, "mean_difference": 5.94, "mean_absolute_difference_as_percent_of_the_mean_size": 5.1, "mean_absolute_difference_in_changes_between_members_as_percent_of_their_mean_size": 5.5}}}]}